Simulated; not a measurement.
{"formula": "HfZrBi", "space_group": "I4mm", "property": "optical response and colour of a metal", "method": {"name": "r²SCAN", "program": "dft", "known_error": "In our tests on 21 metals, its reflectance near 633 nm missed the measured one by 4 percentage points in the median, but by 19 to 28 in copper, TiN and AuAl₂, and in an earlier test by 38 in VN."}, "notes": ["The spectrum is that of independent particles, without local fields or spin–orbit coupling. The free electrons' damping isn't calculated, but taken as 0.1 eV. The transitions between bands are smeared by 0.1 eV, and their lifetimes, which would smooth peaks and dips, are left out.", "A reflectance is a flat surface's at normal incidence, and the colour is that of its mirror reflection in daylight. They and ε are means over polarisations. The film is free-standing and has that mean ε, and the sunlight is AM1.5G. The sphere is far smaller than the wavelength, and a value for a range is a mean over photon energy.", "These are the figures of the magnetic order that is given, and can change much with that order. The plasma energy and colour can be far off if the moments are false.", "The lowest plasmon is taken as the first energy at which ε₁ rises through zero with an ε₂ under 2, or under 5 if that zero is sharp. The strongest peak of energy loss can lie far higher."], "caution": "The crystal's structure or ground state is in some doubt; see the notes after the results.", "structure": {"cell": {"a": 3.784, "c": 9.727}, "sites": [["Hf", "2a", 0, 0, 0], ["Zr", "2a", 0, 0, 0.3274], ["Bi", "2a", 0, 0, 0.6633]], "relaxed_in": "r²SCAN", "starting_structure": "a calculated one from the Alexandria database"}, "values": {"unscreened_plasma_energy_of_free_electrons_eV": 2.8, "least_unscreened_plasma_energy_over_polarisations_eV": 2.64, "polarisation_of_plasmon_and_onset": "along c", "lowest_plasmon_eV": 7.16, "interband_onset_eV": null, "reflectance_percent": {"450 nm": 58, "550 nm": 54, "633 nm": 53, "650 nm": 53}, "permittivity_at_633_nm": {"ε1": 11, "ε2": 25}, "interband_ε2": {"0.5 eV": 33, "0.75 eV": 23, "1 eV": 25, "1.25 eV": 29, "1.5 eV": 25, "2 eV": 25, "3 eV": 21, "5 eV": 12}, "colour_CIELAB": {"L*": 79, "a*": 0, "b*": -3, "C*": 3}, "sunlight_absorbed_by_an_opaque_piece_percent": 46, "daylight_through_a_10_nm_film_percent": 17, "width_of_hyperbolic_range_eV": 0.0, "absorption_of_a_small_sphere_in_water_um2_per_um3": {"400 to 700 nm": 9.5, "700 to 1350 nm": 3.6}, "mean_interband_ε2_from_800_to_2500_nm": 26}, "ground_state": {"method": "r²SCAN", "program": "dft", "energy_above_hull_meV_per_atom": 61, "magnetic_order": "antiferromagnetic", "kind_of_order_is_decided_in_this_method": false}, "notes_on_the_results": {"notes": ["The free electrons' plasma energy is 2.80 eV (2.6 across c and 3.1 along c). The plasmon is given for light polarised along c, where the crystal conducts best. That polarisation's ε₁ first rises through zero at 0.74 eV, but with an ε₂ of 35 that is too damped to count as a plasmon. The lowest zero that is sharp, or has little loss, is the plasmon at 7.16 eV. By axis, the lowest plasmons are: none under 8 eV (a zero at 0.51 eV is too damped) across c and 7.16 eV (a zero at 0.74 eV is too damped) along c.", "Up to 8 eV, the mean ε₂ of the transitions between bands has local peaks of 30 at 1.2 eV and 7.2 at 7.6 eV. For light polarised along c, the ε₂ of the transitions between bands is already over 1 at 0.3 eV, the lowest energy that is looked at, so no onset is given. A clear window, in which it stays under 1 just above the plasmon, is looked for only where the plasmon lies under 5 eV.", "At 633 nm, depending on the polarisation, it reflects 50% across c and 58% along c, a contrast of 8 points.", "The absorption of a small sphere of it in water has no strong, clear peak between 0.5 and 5 eV, but rises to 44 μm² per μm³ by 5 eV. The sphere's plasmon needs ε₁ near −3.5 and a small ε₂.", "From 2.15 eV to 3.10 eV, ε₁ is negative for one polarisation and positive for another, and that is the widest of several such stretches. But to count as hyperbolic it has to be larger in size than ε₂ in both, and no such range is 0.05 eV wide. Within that stretch it comes nearest at 2.63 eV, where ε is 4.5 + 28i across c and −4.1 + 25i along c.", "The remaining notes are on the crystal's structure and ground state.", "The magnetic order is undecided, since the lowest states are too close to rank with confidence. DFT often gives a metal weak moments that the real one lacks, so this one's may not be real."]}, "run_times": {"this_property": ["r²SCAN single point with independent-particle optics (6 atoms, 1,600 k-points, 114 bands, k·p interpolation between the k-points, spin-polarised): 2.6 min on 16 vCPUs (Intel Xeon)."]}}